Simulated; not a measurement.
{"material": "monolayer ZrSe₃ on Ta₂Se", "family": "contacts to monolayer semiconductors", "design": {"channel": "ZrSe3", "contact": "Ta2Se", "face": null}, "system": "monolayer ZrSe₃ on Ta₂Se", "channel": "ZrSe₃", "contact": "Ta₂Se", "contact_structure": "tetragonal", "contact_face": "(001)", "method": "One unstrained sheet on a slab of the contact, relaxed in r²SCAN+rVV10 by our DFT code, with 0.1 eV of Gaussian smearing, from a structure that the learned potential PET-MAD had chosen and relaxed. The free sheet's HSE06 band edges, with spin–orbit shifts from r²SCAN in VASP, are placed by the electrostatic potential at the sheet's innermost atoms. The values are the cells' weighted mean.", "check_against_measurements": {"summary": "Against published spectra of 18 monolayers on clean conductors (such as those of Bruix et al.), hole barriers were 0.20 eV off (root mean square, and 0.64 at worst), and the change from one channel to another 0.13 eV off, while three monolayer transistors' electron barriers (Xing et al. and Liu et al.) were 0.16 to 0.63 eV under the calculated ones. The change from one contact to another is much less sure: in those spectra it was 0.23 eV off, no better than predicting no change (0.20), and in devices, mostly of thicker flakes that were calculated as one sheet, it was 0.34 eV off against 0.42, a gain that rests on one laboratory's series, with only 5 of 14 large calculated changes measured at half their size or more. One more measured contact gave no result, as its relaxation didn't settle. A later comparison, with one spectrum each of MoSSe, WSSe, PtTe₂, phosphorene, arsenene and PbI₂ (such as that of Sakano et al.), was worse: their hole barriers were 0.38 eV off (0.73 for phosphorene), and a change of channel 0.41 eV, against 0.73 for predicting none. Beyond those, only the dichalcogenides of Mo and W, PtSe₂, InSe and GaSe were compared. The other properties, the metallic compounds and most of the other contacts weren't.", "properties": {"electron barrier": {"bar": "missed, with an error of 0.23 eV in a change of contact in spectra, against 0.20 for predicting no change, though it met the bar in devices and, over all the spectra, for a change of channel", "least_change_taken_as_resolved": "0.45 eV"}, "hole barrier": {"bar": "missed, with an error of 0.23 eV in a change of contact in spectra, against 0.20 for predicting no change, though it met the bar in devices and, over all the spectra, for a change of channel", "least_change_taken_as_resolved": "0.45 eV"}}, "failed": {"a barrier's change between two contacts, against spectra": "an error in a change of 0.23 eV, against a bar of 0.40 and 0.20 for predicting no change, though it beat that against devices"}}, "limits": "This is an ideal, clean and static contact to an undoped sheet, unlike a metal that is evaporated straight onto one. The free sheet's edges are moved rigidly, which leaves out the contact's screening of the gap and the mixing of their states. Barriers read from transistors can be far lower. Only pure Fe, Co and Ni have spin, and no charge density wave is looked for, though a contact's free top layer can relax into one. The sheet can shift one thin slab's work function by up to about 0.3 eV.", "definitions": "The electron barrier is the sheet's conduction edge less the Fermi level, and the hole barrier the Fermi level less its valence edge. The spacing is between the two facing planes of atoms. The work of separation parts the two without letting either relax.", "free_sheet": {"structure": "ZrSe₃ type", "lattice_A": [3.761, 5.448], "ionisation_energy_eV": 5.752, "electron_affinity_eV": 4.528}, "values": {"electron_barrier_eV": 0.602, "hole_barrier_eV": 0.621, "work_function_of_slab_underside_eV": 3.753, "vacuum_level_change_on_adding_sheet_eV": 1.406, "rigid_work_of_separation_J_per_m2": 0.424, "spacing_between_outer_planes_A": 3.269}, "cells": [{"contact_thickness": "1 layer", "contact_strains": [0.0165, -0.0306], "area_A2": 122.95, "weight": 0.699, "values": {"electron_barrier_eV": 0.622, "hole_barrier_eV": 0.602, "work_function_of_slab_underside_eV": 3.72, "vacuum_level_change_on_adding_sheet_eV": 1.46, "rigid_work_of_separation_J_per_m2": 0.436, "spacing_between_outer_planes_A": 3.258}, "largest_force_eV_per_A": 0.025, "structure_from_learned_potential": {"cell_A": [[-7.522, 0.0, 0.0], [-3.761, -16.345, 0.0], [0.0, 0.0, 30.877]], "symbols": ["Zr", "Zr", "Se", "Se", "Se", "Se", "Se", "Se", "Zr", "Zr", "Se", "Se", "Se", "Se", "Se", "Se", "Zr", "Zr", "Se", "Se", "Se", "Se", "Se", "Se", "Zr", "Zr", "Se", "Se", "Se", "Se", "Se", "Se", "Zr", "Zr", "Se", "Se", "Se", "Se", "Se", "Se", "Zr", "Zr", "Se", "Se", "Se", "Se", "Se", "Se", "Se", "Se", "Se", "Se", "Se", "Se", "Se", "Se", "Se", "Se", "Se", "Ta", "Ta", "Ta", "Ta", "Ta", "Ta", "Ta", "Ta", "Ta", "Ta", "Ta", "Ta", "Ta", "Ta", "Ta", "Ta", "Ta", "Ta", "Ta", "Ta", "Ta", "Ta", "Ta", "Ta", "Ta", "Ta", "Ta", "Ta", "Ta", "Ta", "Ta", "Ta", "Ta", "Ta", "Ta", "Ta", "Ta", "Ta", "Ta", "Ta", "Ta", "Ta", "Ta", "Ta", "Se", "Se", "Se", "Se", "Se", "Se", "Se", "Se", "Se", "Se", "Se"], "positions_A": [[-13.67, -13.766, 22.242], [-11.791, -11.04, 19.286], [-13.676, -12.2, 17.619], [-11.79, -12.599, 23.877], [-13.664, -9.85, 17.657], [-11.789, -9.492, 23.863], [-13.668, -11.041, 21.252], [-11.785, -8.316, 20.244], [-13.669, -8.314, 22.239], [-11.8, -5.602, 19.27], [-13.667, -6.777, 17.609], [-11.792, -7.146, 23.877], [-13.697, -4.428, 17.62], [-11.788, -4.046, 23.858], [-13.675, -5.595, 21.236], [-11.791, -2.867, 20.24], [-9.908, -13.766, 22.239], [-8.028, -11.04, 19.288], [-9.913, -12.232, 17.662], [-8.031, -12.598, 23.877], [-9.9, -9.882, 17.626], [-8.026, -9.492, 23.863], [-9.908, -11.041, 21.252], [-8.031, -8.315, 20.244], [-9.908, -8.315, 22.243], [-8.039, -5.6, 19.268], [-9.907, -6.752, 17.57], [-8.028, -7.146, 23.877], [-9.941, -4.404, 17.651], [-8.028, -4.046, 23.858], [-9.913, -5.596, 21.236], [-8.025, -2.868, 20.24], [-9.908, -2.868, 22.234], [-8.022, -0.138, 19.268], [-9.879, -1.332, 17.642], [-8.029, -1.7, 23.872], [-9.914, 1.017, 17.582], [-8.026, 1.4, 23.862], [-9.904, -0.142, 21.235], [-8.03, 2.581, 20.244], [-6.147, -2.868, 22.236], [-4.262, -0.138, 19.266], [-6.121, -1.312, 17.608], [-4.267, -1.7, 23.872], [-6.156, 1.037, 17.61], [-4.267, 1.4, 23.863], [-6.142, -0.143, 21.235], [-4.262, 2.58, 20.244], [-6.152, -2.966, 14.241], [-3.084, -1.486, 14.234], [-0.005, 0.001, 14.26], [-7.86, -7.428, 14.266], [-4.777, -5.935, 14.261], [-1.697, -4.449, 14.235], [-9.567, -11.88, 14.221], [-6.498, -10.399, 14.22], [-3.427, -8.916, 14.254], [-8.205, -14.852, 14.262], [-5.117, -13.363, 14.258], [-0.852, -2.223, 13.014], [-5.304, -0.735, 13.017], [-5.981, -15.596, 13.022], [-2.561, -6.684, 13.023], [-7.0, -5.201, 13.018], [-3.928, -3.714, 13.015], [-4.271, -11.141, 13.009], [-8.719, -9.648, 13.013], [-5.64, -8.163, 13.016], [-10.426, -14.116, 13.016], [-7.345, -12.632, 13.013], [-6.153, -2.972, 11.392], [-3.078, -1.485, 11.386], [-0.002, 0.0, 11.396], [-7.864, -7.429, 11.395], [-4.783, -5.944, 11.396], [-1.706, -4.46, 11.387], [-9.571, -11.888, 11.383], [-6.497, -10.402, 11.384], [-3.419, -8.913, 11.391], [-8.204, -14.86, 11.393], [-5.127, -13.376, 11.393], [-0.855, -2.229, 9.848], [-5.3, -0.743, 9.848], [-5.984, -15.602, 9.848], [-2.564, -6.686, 9.848], [-7.009, -5.201, 9.848], [-3.932, -3.715, 9.848], [-4.274, -11.144, 9.848], [-8.719, -9.658, 9.848], [-5.642, -8.172, 9.848], [-10.428, -14.116, 9.848], [-7.351, -12.63, 9.848], [-6.154, -2.972, 8.227], [-3.077, -1.486, 8.227], [0.0, 0.0, 8.227], [-7.864, -7.429, 8.227], [-4.787, -5.944, 8.227], [-1.71, -4.458, 8.227], [-9.574, -11.887, 8.227], [-6.496, -10.401, 8.227], [-3.419, -8.915, 8.227], [-8.206, -14.859, 8.227], [-5.129, -13.373, 8.227], [-0.855, -2.229, 7.0], [-5.3, -0.743, 7.0], [-5.984, -15.602, 7.0], [-2.564, -6.686, 7.0], [-7.009, -5.201, 7.0], [-3.932, -3.715, 7.0], [-4.274, -11.144, 7.0], [-8.719, -9.658, 7.0], [-5.642, -8.172, 7.0], [-10.428, -14.116, 7.0], [-7.351, -12.63, 7.0]]}, "structure_after_dft": {"cell_A": [[-7.522, 0.0, 0.0], [-3.761, -16.345, 0.0], [0.0, 0.0, 30.877]], "symbols": ["Zr", "Zr", "Se", "Se", "Se", "Se", "Se", "Se", "Zr", "Zr", "Se", "Se", "Se", "Se", "Se", "Se", "Zr", "Zr", "Se", "Se", "Se", "Se", "Se", "Se", "Zr", "Zr", "Se", "Se", "Se", "Se", "Se", "Se", "Zr", "Zr", "Se", "Se", "Se", "Se", "Se", "Se", "Zr", "Zr", "Se", "Se", "Se", "Se", "Se", "Se", "Se", "Se", "Se", "Se", "Se", "Se", "Se", "Se", "Se", "Se", "Se", "Ta", "Ta", "Ta", "Ta", "Ta", "Ta", "Ta", "Ta", "Ta", "Ta", "Ta", "Ta", "Ta", "Ta", "Ta", "Ta", "Ta", "Ta", "Ta", "Ta", "Ta", "Ta", "Ta", "Ta", "Ta", "Ta", "Ta", "Ta", "Ta", "Ta", "Ta", "Ta", "Ta", "Ta", "Ta", "Ta", "Ta", "Ta", "Ta", "Ta", "Ta", "Ta", "Ta", "Ta", "Se", "Se", "Se", "Se", "Se", "Se", "Se", "Se", "Se", "Se", "Se"], "positions_A": [[-13.667, -13.74, 22.139], [-11.789, -11.01, 19.187], [-13.692, -12.225, 17.574], [-11.783, -12.569, 23.769], [-13.653, -9.772, 17.616], [-11.798, -9.458, 23.77], [-13.668, -11.013, 21.177], [-11.79, -8.289, 20.158], [-13.676, -8.285, 22.134], [-11.807, -5.576, 19.169], [-13.687, -6.807, 17.576], [-11.798, -7.11, 23.769], [-13.689, -4.358, 17.559], [-11.791, -4.015, 23.749], [-13.685, -5.564, 21.154], [-11.797, -2.839, 20.141], [-9.906, -13.739, 22.132], [-8.027, -11.012, 19.192], [-9.925, -12.254, 17.63], [-8.026, -12.568, 23.768], [-9.881, -9.8, 17.574], [-8.033, -9.459, 23.769], [-9.911, -11.01, 21.177], [-8.04, -8.288, 20.158], [-9.914, -8.285, 22.141], [-8.047, -5.574, 19.161], [-9.932, -6.784, 17.525], [-8.032, -7.11, 23.77], [-9.94, -4.33, 17.604], [-8.034, -4.014, 23.75], [-9.92, -5.568, 21.154], [-8.025, -2.84, 20.141], [-9.911, -2.839, 22.116], [-8.014, -0.106, 19.166], [-9.882, -1.352, 17.606], [-8.032, -1.665, 23.751], [-9.891, 1.101, 17.524], [-8.023, 1.427, 23.765], [-9.903, -0.112, 21.151], [-8.03, 2.609, 20.156], [-6.15, -2.839, 22.122], [-4.254, -0.106, 19.157], [-6.129, -1.326, 17.549], [-4.266, -1.666, 23.752], [-6.141, 1.124, 17.564], [-4.266, 1.428, 23.766], [-6.137, -0.115, 21.151], [-4.258, 2.607, 20.156], [-6.155, -2.97, 14.305], [-3.085, -1.489, 14.309], [-0.006, -0.006, 14.326], [-7.861, -7.433, 14.334], [-4.783, -5.938, 14.326], [-1.701, -4.456, 14.307], [-9.572, -11.884, 14.3], [-6.499, -10.406, 14.298], [-3.43, -8.916, 14.322], [-8.208, -14.858, 14.331], [-5.121, -13.371, 14.324], [-0.858, -2.229, 13.086], [-5.306, -0.739, 13.091], [-5.986, -15.602, 13.099], [-2.562, -6.687, 13.1], [-7.004, -5.205, 13.09], [-3.93, -3.714, 13.086], [-4.275, -11.144, 13.085], [-8.724, -9.654, 13.089], [-5.644, -8.169, 13.092], [-10.428, -14.119, 13.094], [-7.347, -12.636, 13.088], [-6.154, -2.972, 11.45], [-3.079, -1.484, 11.453], [-0.002, 0.001, 11.456], [-7.865, -7.43, 11.458], [-4.786, -5.944, 11.456], [-1.708, -4.46, 11.452], [-9.574, -11.888, 11.451], [-6.497, -10.401, 11.45], [-3.42, -8.912, 11.455], [-8.206, -14.859, 11.458], [-5.128, -13.376, 11.455], [-0.855, -2.229, 9.916], [-5.3, -0.743, 9.916], [-5.984, -15.602, 9.916], [-2.564, -6.686, 9.916], [-7.009, -5.201, 9.916], [-3.932, -3.715, 9.916], [-4.274, -11.144, 9.916], [-8.719, -9.658, 9.916], [-5.642, -8.172, 9.916], [-10.428, -14.116, 9.916], [-7.351, -12.63, 9.916], [-6.154, -2.972, 8.289], [-3.077, -1.486, 8.289], [0.0, 0.0, 8.289], [-7.864, -7.429, 8.289], [-4.787, -5.944, 8.289], [-1.71, -4.458, 8.289], [-9.574, -11.887, 8.289], [-6.496, -10.401, 8.289], [-3.419, -8.915, 8.289], [-8.206, -14.859, 8.289], [-5.129, -13.373, 8.289], [-0.855, -2.229, 7.052], [-5.3, -0.743, 7.052], [-5.984, -15.602, 7.052], [-2.564, -6.686, 7.052], [-7.009, -5.201, 7.052], [-3.932, -3.715, 7.052], [-4.274, -11.144, 7.052], [-8.719, -9.658, 7.052], [-5.642, -8.172, 7.052], [-10.428, -14.116, 7.052], [-7.351, -12.63, 7.052]]}}, {"contact_thickness": "1 layer", "contact_strains": [0.0412, -0.0085], "area_A2": 163.93, "weight": 0.301, "values": {"electron_barrier_eV": 0.557, "hole_barrier_eV": 0.667, "work_function_of_slab_underside_eV": 3.829, "vacuum_level_change_on_adding_sheet_eV": 1.279, "rigid_work_of_separation_J_per_m2": 0.398, "spacing_between_outer_planes_A": 3.293}, "largest_force_eV_per_A": 0.016, "structure_from_learned_potential": {"cell_A": [[-7.522, 0.0, 0.0], [-3.761, -21.793, 0.0], [0.0, 0.0, 30.7]], "symbols": ["Zr", "Zr", "Se", "Se", "Se", "Se", "Se", "Se", "Zr", "Zr", "Se", "Se", "Se", "Se", "Se", "Se", "Zr", "Zr", "Se", "Se", "Se", "Se", "Se", "Se", "Zr", "Zr", "Se", "Se", "Se", "Se", "Se", "Se", "Zr", "Zr", "Se", "Se", "Se", "Se", "Se", "Se", "Zr", "Zr", "Se", "Se", "Se", "Se", "Se", "Se", "Zr", "Zr", "Se", "Se", "Se", "Se", "Se", "Se", "Zr", "Zr", "Se", "Se", "Se", "Se", "Se", "Se", "Se", "Se", "Se", "Se", "Se", "Se", "Se", "Se", "Se", "Se", "Se", "Se", "Se", "Se", "Ta", "Ta", "Ta", "Ta", "Ta", "Ta", "Ta", "Ta", "Ta", "Ta", "Ta", "Ta", "Ta", "Ta", "Ta", "Ta", "Ta", "Ta", "Ta", "Ta", "Ta", "Ta", "Ta", "Ta", "Ta", "Ta", "Ta", "Ta", "Ta", "Ta", "Ta", "Ta", "Ta", "Ta", "Ta", "Ta", "Ta", "Ta", "Ta", "Ta", "Ta", "Ta", "Ta", "Ta", "Ta", "Ta", "Ta", "Ta", "Ta", "Ta", "Ta", "Ta", "Ta", "Ta", "Ta", "Ta", "Se", "Se", "Se", "Se", "Se", "Se", "Se", "Se", "Se", "Se", "Se", "Se", "Se", "Se"], "positions_A": [[-14.826, -32.24, 22.063], [-12.946, -29.519, 19.106], [-14.845, -30.688, 17.457], [-12.946, -31.074, 23.699], [-14.809, -28.338, 17.471], [-12.944, -27.969, 23.682], [-14.826, -29.517, 21.071], [-12.948, -26.793, 20.066], [-14.826, -26.791, 22.063], [-12.959, -24.079, 19.091], [-14.829, -25.231, 17.391], [-12.947, -25.623, 23.7], [-14.862, -22.882, 17.478], [-12.947, -22.52, 23.674], [-14.832, -24.073, 21.06], [-12.942, -21.344, 20.056], [-14.826, -21.342, 22.049], [-12.947, -18.62, 19.078], [-14.79, -19.809, 17.44], [-12.948, -20.174, 23.69], [-14.861, -17.461, 17.4], [-12.943, -17.076, 23.673], [-14.824, -18.619, 21.048], [-12.947, -15.892, 20.056], [-11.064, -32.241, 22.06], [-9.188, -29.514, 19.105], [-11.079, -30.693, 17.45], [-9.187, -31.074, 23.699], [-11.054, -28.342, 17.454], [-9.184, -27.969, 23.682], [-11.064, -29.517, 21.071], [-9.183, -26.793, 20.067], [-11.065, -26.79, 22.06], [-9.197, -24.082, 19.094], [-11.072, -25.254, 17.437], [-9.187, -25.623, 23.699], [-11.088, -22.905, 17.454], [-9.183, -22.52, 23.673], [-11.073, -24.071, 21.06], [-9.188, -21.344, 20.057], [-11.065, -21.342, 22.053], [-9.186, -18.62, 19.08], [-11.027, -19.778, 17.39], [-9.184, -20.174, 23.69], [-11.102, -17.431, 17.446], [-9.185, -17.076, 23.673], [-11.064, -18.621, 21.047], [-9.179, -15.893, 20.057], [-11.064, -15.896, 22.049], [-9.176, -13.158, 19.094], [-11.036, -14.362, 17.48], [-9.186, -14.73, 23.69], [-11.06, -12.013, 17.395], [-9.182, -11.627, 23.682], [-11.058, -13.167, 21.06], [-9.185, -10.444, 20.067], [-7.303, -15.896, 22.054], [-5.415, -13.161, 19.091], [-7.286, -14.327, 17.438], [-5.422, -14.73, 23.691], [-7.296, -11.978, 17.45], [-5.423, -11.627, 23.682], [-7.295, -13.17, 21.06], [-5.418, -10.444, 20.066], [-5.902, -3.104, 14.099], [-2.942, -1.547, 14.07], [0.0, 0.006, 14.075], [-7.252, -7.777, 14.055], [-4.308, -6.221, 14.079], [-1.343, -4.669, 14.112], [-8.604, -12.452, 14.096], [-5.641, -10.887, 14.113], [-2.673, -9.334, 14.083], [-9.932, -17.114, 14.094], [-6.982, -15.56, 14.077], [-4.039, -14.009, 14.067], [-8.333, -20.236, 14.09], [-5.373, -18.674, 14.111], [-0.662, -2.338, 12.895], [-5.233, -0.775, 12.895], [-6.044, -21.002, 12.895], [-2.016, -6.997, 12.892], [-6.585, -5.434, 12.895], [-3.622, -3.888, 12.9], [-3.359, -11.668, 12.9], [-7.918, -10.123, 12.895], [-4.964, -8.562, 12.892], [-4.697, -16.349, 12.895], [-9.268, -14.785, 12.895], [-6.318, -13.22, 12.895], [-10.614, -19.448, 12.9], [-7.65, -17.902, 12.9], [-5.907, -3.114, 11.3], [-2.952, -1.558, 11.291], [0.001, 0.001, 11.293], [-7.253, -7.784, 11.288], [-4.3, -6.225, 11.292], [-1.345, -4.67, 11.303], [-8.6, -12.454, 11.299], [-5.64, -10.897, 11.303], [-2.684, -9.342, 11.293], [-9.937, -17.124, 11.297], [-6.984, -15.568, 11.294], [-4.031, -14.009, 11.289], [-8.331, -20.236, 11.296], [-5.373, -18.68, 11.305], [-0.672, -2.335, 9.777], [-5.239, -0.778, 9.777], [-6.045, -21.015, 9.777], [-2.015, -7.005, 9.777], [-6.582, -5.448, 9.777], [-3.627, -3.892, 9.777], [-3.358, -11.675, 9.777], [-7.925, -10.118, 9.777], [-4.97, -8.562, 9.777], [-4.701, -16.345, 9.777], [-9.268, -14.788, 9.777], [-6.313, -13.232, 9.777], [-10.612, -19.458, 9.777], [-7.656, -17.901, 9.777], [-5.91, -3.113, 8.185], [-2.955, -1.557, 8.185], [0.0, 0.0, 8.185], [-7.254, -7.783, 8.185], [-4.298, -6.227, 8.185], [-1.343, -4.67, 8.185], [-8.597, -12.453, 8.185], [-5.642, -10.896, 8.185], [-2.686, -9.34, 8.185], [-9.94, -17.123, 8.185], [-6.985, -15.566, 8.185], [-4.03, -14.01, 8.185], [-8.328, -20.236, 8.185], [-5.373, -18.68, 8.185], [-0.672, -2.335, 7.0], [-5.239, -0.778, 7.0], [-6.045, -21.015, 7.0], [-2.015, -7.005, 7.0], [-6.582, -5.448, 7.0], [-3.627, -3.892, 7.0], [-3.358, -11.675, 7.0], [-7.925, -10.118, 7.0], [-4.97, -8.562, 7.0], [-4.701, -16.345, 7.0], [-9.268, -14.788, 7.0], [-6.313, -13.232, 7.0], [-10.612, -19.458, 7.0], [-7.656, -17.901, 7.0]]}, "structure_after_dft": {"cell_A": [[-7.522, 0.0, 0.0], [-3.761, -21.793, 0.0], [0.0, 0.0, 30.7]], "symbols": ["Zr", "Zr", "Se", "Se", "Se", "Se", "Se", "Se", "Zr", "Zr", "Se", "Se", "Se", "Se", "Se", "Se", "Zr", "Zr", "Se", "Se", "Se", "Se", "Se", "Se", "Zr", "Zr", "Se", "Se", "Se", "Se", "Se", "Se", "Zr", "Zr", "Se", "Se", "Se", "Se", "Se", "Se", "Zr", "Zr", "Se", "Se", "Se", "Se", "Se", "Se", "Zr", "Zr", "Se", "Se", "Se", "Se", "Se", "Se", "Zr", "Zr", "Se", "Se", "Se", "Se", "Se", "Se", "Se", "Se", "Se", "Se", "Se", "Se", "Se", "Se", "Se", "Se", "Se", "Se", "Se", "Se", "Ta", "Ta", "Ta", "Ta", "Ta", "Ta", "Ta", "Ta", "Ta", "Ta", "Ta", "Ta", "Ta", "Ta", "Ta", "Ta", "Ta", "Ta", "Ta", "Ta", "Ta", "Ta", "Ta", "Ta", "Ta", "Ta", "Ta", "Ta", "Ta", "Ta", "Ta", "Ta", "Ta", "Ta", "Ta", "Ta", "Ta", "Ta", "Ta", "Ta", "Ta", "Ta", "Ta", "Ta", "Ta", "Ta", "Ta", "Ta", "Ta", "Ta", "Ta", "Ta", "Ta", "Ta", "Ta", "Ta", "Se", "Se", "Se", "Se", "Se", "Se", "Se", "Se", "Se", "Se", "Se", "Se", "Se", "Se"], "positions_A": [[-14.822, -32.218, 22.002], [-12.945, -29.497, 19.051], [-14.85, -30.708, 17.457], [-12.94, -31.048, 23.633], [-14.808, -28.272, 17.468], [-12.953, -27.938, 23.633], [-14.828, -29.493, 21.038], [-12.955, -26.771, 20.02], [-14.834, -26.767, 22.002], [-12.967, -24.058, 19.028], [-14.841, -25.263, 17.383], [-12.954, -25.59, 23.632], [-14.861, -22.829, 17.452], [-12.956, -22.489, 23.607], [-14.84, -24.049, 21.017], [-12.95, -21.323, 19.994], [-14.834, -21.318, 21.971], [-12.946, -18.597, 19.014], [-14.801, -19.825, 17.431], [-12.955, -20.142, 23.604], [-14.844, -17.398, 17.37], [-12.939, -17.051, 23.603], [-14.83, -18.594, 20.996], [-12.945, -15.87, 19.993], [-11.06, -32.219, 21.999], [-9.189, -29.489, 19.052], [-11.073, -30.713, 17.446], [-9.181, -31.048, 23.633], [-11.06, -28.278, 17.437], [-9.193, -27.938, 23.633], [-11.067, -29.492, 21.038], [-9.192, -26.771, 20.02], [-11.073, -26.766, 22.001], [-9.204, -24.063, 19.032], [-11.087, -25.277, 17.429], [-9.193, -25.59, 23.632], [-11.085, -22.846, 17.438], [-9.191, -22.49, 23.606], [-11.082, -24.047, 21.017], [-9.196, -21.323, 19.994], [-11.072, -21.319, 21.977], [-9.186, -18.597, 19.004], [-11.047, -19.798, 17.367], [-9.19, -20.143, 23.606], [-11.093, -17.37, 17.426], [-9.182, -17.05, 23.604], [-11.064, -18.599, 20.996], [-9.174, -15.871, 19.993], [-11.06, -15.874, 21.97], [-9.168, -13.132, 19.032], [-11.034, -14.368, 17.462], [-9.181, -14.702, 23.606], [-11.049, -11.935, 17.378], [-9.178, -11.603, 23.63], [-11.054, -13.143, 21.016], [-9.182, -10.422, 20.02], [-7.299, -15.874, 21.977], [-5.406, -13.135, 19.027], [-7.287, -14.344, 17.426], [-5.415, -14.704, 23.607], [-7.286, -11.914, 17.434], [-5.42, -11.602, 23.631], [-7.29, -13.147, 21.016], [-5.416, -10.422, 20.019], [-5.907, -3.107, 14.141], [-2.945, -1.556, 14.12], [-0.004, 0.004, 14.121], [-7.253, -7.783, 14.111], [-4.307, -6.226, 14.127], [-1.342, -4.674, 14.153], [-8.6, -12.46, 14.139], [-5.644, -10.893, 14.152], [-2.676, -9.342, 14.13], [-9.934, -17.121, 14.135], [-6.981, -15.569, 14.123], [-4.039, -14.011, 14.118], [-8.333, -20.24, 14.134], [-5.375, -18.679, 14.148], [-0.666, -2.34, 12.943], [-5.238, -0.778, 12.941], [-6.047, -21.01, 12.94], [-2.017, -7.004, 12.942], [-6.587, -5.44, 12.941], [-3.623, -3.893, 12.95], [-3.362, -11.674, 12.95], [-7.921, -10.126, 12.941], [-4.967, -8.564, 12.942], [-4.7, -16.349, 12.942], [-9.269, -14.79, 12.941], [-6.319, -13.227, 12.943], [-10.616, -19.453, 12.947], [-7.653, -17.906, 12.946], [-5.908, -3.113, 11.33], [-2.953, -1.558, 11.324], [0.0, 0.001, 11.324], [-7.253, -7.783, 11.322], [-4.299, -6.226, 11.326], [-1.345, -4.67, 11.332], [-8.599, -12.454, 11.33], [-5.64, -10.896, 11.332], [-2.686, -9.341, 11.327], [-9.938, -17.124, 11.328], [-6.984, -15.567, 11.325], [-4.031, -14.009, 11.324], [-8.33, -20.236, 11.328], [-5.373, -18.68, 11.332], [-0.672, -2.335, 9.828], [-5.239, -0.778, 9.828], [-6.045, -21.015, 9.828], [-2.015, -7.005, 9.828], [-6.582, -5.448, 9.828], [-3.627, -3.892, 9.828], [-3.358, -11.675, 9.828], [-7.925, -10.118, 9.828], [-4.97, -8.562, 9.828], [-4.701, -16.345, 9.828], [-9.268, -14.788, 9.828], [-6.313, -13.232, 9.828], [-10.612, -19.458, 9.828], [-7.656, -17.901, 9.828], [-5.91, -3.113, 8.223], [-2.955, -1.557, 8.223], [0.0, 0.0, 8.223], [-7.254, -7.783, 8.223], [-4.298, -6.227, 8.223], [-1.343, -4.67, 8.223], [-8.597, -12.453, 8.223], [-5.642, -10.896, 8.223], [-2.686, -9.34, 8.223], [-9.94, -17.123, 8.223], [-6.985, -15.566, 8.223], [-4.03, -14.01, 8.223], [-8.328, -20.236, 8.223], [-5.373, -18.68, 8.223], [-0.672, -2.335, 7.023], [-5.239, -0.778, 7.023], [-6.045, -21.015, 7.023], [-2.015, -7.005, 7.023], [-6.582, -5.448, 7.023], [-3.627, -3.892, 7.023], [-3.358, -11.675, 7.023], [-7.925, -10.118, 7.023], [-4.97, -8.562, 7.023], [-4.701, -16.345, 7.023], [-9.268, -14.788, 7.023], [-6.313, -13.232, 7.023], [-10.612, -19.458, 7.023], [-7.656, -17.901, 7.023]]}}], "run_times": ["starting structure from the learned potential PET-MAD, 2 runs (114 to 148 atoms): 35 to 54 s each on 16 vCPUs (AMD EPYC).", "r²SCAN+rVV10 relaxation in our DFT code, 2 runs (114 to 148 atoms): 1,221 to 2,355 s each on 60 vCPUs (Intel Xeon).", "r²SCAN+rVV10 single point in our DFT code, 2 runs (114 to 148 atoms): 215 to 342 s each on 60 vCPUs (AMD EPYC, Intel Xeon).", "r²SCAN+rVV10 single points on the whole and its two parts in our DFT code, 2 runs (114 to 148 atoms): 324 to 618 s each on 60 vCPUs (AMD EPYC, Intel Xeon)."]}